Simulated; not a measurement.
{"formula": "CsNaTcO4", "space_group": "I-4", "property": "a calculation that gave no result", "of": {"calculation": "magnetocrystalline anisotropy", "settings": {"functional": "r2SCAN", "self-consistent": false}}, "method": {"name": "magnetocrystalline anisotropy, for the crystal as relaxed in r²SCAN+rVV10", "program": "dft"}, "notes": ["The remaining notes are on the crystal's structure and ground state.", "Without a U, the gap in r²SCAN+rVV10 of a compound with moments on an open d shell can be several times too narrow.", "r²SCAN+rVV10 can choose the wrong magnetic order, or give one to a crystal that really has none."], "caution": "The crystal's structure or ground state is in some doubt; see the notes after the results.", "structure": {"cell": {"a": 6.324, "c": 8.264}, "sites": [["Cs", "2a", 0, 0, 0], ["Na", "2b", 0, 0, 0.5], ["Tc", "2c", 0, 0.5, 0.25], ["O", "8g", 0.1075, 0.2841, 0.3573]], "relaxed_in": "r²SCAN+rVV10", "starting_structure": "a calculated one from the Alexandria database"}, "ground_state": {"method": "r²SCAN+rVV10", "program": "dft", "energy_above_hull_meV_per_atom": 109, "magnetic_order": "antiferromagnetic", "kind_of_order_is_decided_in_this_method": false}, "notes_on_the_results": {"notes": ["The anisotropy is not settled, since second variation couldn't be solved, and self-consistent runs alone aren't made for an order of so low a symmetry. The finest k-mesh has 63 points, with a smearing of 0.05 eV.", "The remaining notes are on the crystal's structure and ground state.", "The magnetic order is undecided, since the lowest states are too close to rank with confidence.", "The gap depends on the order: in r²SCAN+rVV10 and on the same k-points, another state, with a net moment of 1.0 μB per formula unit, has a gap that is 0.11 eV narrower."]}, "run_times": {"this_calculation": ["r²SCAN single point with force-theorem magnetic anisotropy, stopped by an error (14 atoms, 63 k-points, spin-polarised): 46 s on 16 vCPUs (AMD EPYC).", "r²SCAN single point (14 atoms, 63 k-points, spin-polarised): 30 s on 16 vCPUs (Intel Xeon).", "pymatgen, Ewald sums of magnetic dipoles: 1 s on 4 vCPUs (AMD EPYC).", "Together these used 20 vCPU-minutes."]}}